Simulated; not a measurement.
{"formula": "Ba2AcUO6", "space_group": "P2_1/c", "property": "Bader charges", "method": {"name": "r²SCAN+U (U = 1 eV on uranium), with Bader's analysis of the density", "program": "our DFT code", "known_error": "In our tests on over 100 crystals, our DFT code's and VASP's mean charges of an element differed by 0.01 e in the median, and by about 0.3 e at most, in perchlorates, where our DFT code's match a calculation with all the electrons."}, "notes": ["A Bader charge is not an oxidation state: in a salt it's usually smaller, and in an alloy it also counts how the atoms share the space.", "Our own script averages the atoms' charges, and gives any maximum of the density on a bond between two like atoms of a non-metal or metalloid to those atoms.", "The values leave out spin–orbit coupling.", "The remaining notes are on the crystal's structure and ground state.", "The ground state's moments on uranium are the spins alone, without the orbital moments that spin–orbit coupling brings. The real moments on uranium, and their order, may be quite different, or they may vanish.", "In our tests on UO₂, CeO₂ and CeF₃, the gap in r²SCAN+U was about 1 to 3 eV too narrow (against the measured gaps in Chen and Kaltsoyannis, J. Phys. Chem. C 126, 11426, 2022; Lukens et al., Chemical Science, 2023; and Itoh et al., Journal of Luminescence, 2009).", "With spin–orbit coupling a gap in r²SCAN+U is usually too narrow, so it needn't be nearer the real one than the gap without.", "r²SCAN+U can choose the wrong magnetic order, or give one to a crystal that really has none."], "caution": "The crystal's structure or ground state is in some doubt; see the notes after the results.", "values": {"mean_charges_e": {"Ba": 1.57, "Ac": 2.24, "U": 2.78, "O": -1.36}, "mean_basin_volumes_Å3": {"Ba": 24.7, "Ac": 21.6, "U": 15.4, "O": 16.0}}, "structure": {"cell": {"a": 6.335, "b": 6.404, "c": 10.962, "beta": 124.91}, "sites": [["Ba", "4e", 0.2596, 0.0344, 0.7495], ["Ac", "2a", 0, 0, 0], ["U", "2d", 0.5, 0, 0.5], ["O", "4e", 0.1739, 0.0345, 0.2693], ["O", "4e", 0.2764, 0.6926, 0.0481], ["O", "4e", 0.3655, 0.2269, 0.0557]], "relaxed_in": "r²SCAN+U (U = 1 eV on uranium)", "starting_structure": "a calculated one from the Alexandria database"}, "ground_state": {"method": "r²SCAN+U", "program": "our DFT code", "energy_above_hull_meV_per_atom": 0, "magnetic_order": "ferromagnetic", "kind_of_order_is_decided_in_this_method": false}, "notes_on_the_results": {"notes": ["The remaining notes are on the crystal's structure and ground state.", "One compound that might be among its lowest competing phases, Ba₁₇U₁₁O₄₂ (from the Materials Project, space group P-1, with 70 atoms in its primitive cell), went uncalculated, so the energy above the hull may be too low.", "The magnetic order is undecided, since the lowest states are too close to rank with confidence.", "The gap depends on the order: in r²SCAN+U and on the same k-points, another state, with opposed spins and no net moment, has a gap that is 0.11 eV wider."]}, "run_times": {"this_property": ["Our DFT code, r²SCAN+U single point with Bader charges (20 atoms, 108 k-points, spin-polarised): 82 s on 16 vCPUs (Intel Xeon)."]}}